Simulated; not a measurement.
{"film": "amorphous In–Ga oxide (In:Ga = 1:5)", "defect": "one added H", "method": "Plane-wave PAW DFT in VASP 6.6.1, with the potentials In_d, Ga_d_GW, Zn, O and H, at 450 eV, in a periodic amorphous cell of about 72 metal atoms, made self-consistent at the one k-point (¼, ¼, ¼). Each run begins with a rough one in PBEsol, which in a charged cell gives a BRMIX warning, as it starts from neutral atoms. Every run is a single point at a structure that r²SCAN relaxed in our DFT code, in a cell that a learned potential had quenched. A defect's structure is a minimum from a search about one site. It needn't be the lowest there, nor its charge the stable one. The cell has one defect for about 100 O, and a uniform background cancels any charge. Its O are matched to the perfect film's by the least movement, which also names any vacant site, and a distance from the defect is from the nearest of that site and its H. r²SCAN and LAK are meta-GGAs, and HSE06 is a screened hybrid. A shift is a core electron's binding energy, as XPS sees it, less its element's mean in the perfect cell. An initial-state shift has no hole, and is that of the depth of r²SCAN's 1s level, for the metals too. A shift with the hole comes from the cost in total energy of taking an electron from one atom's O 1s, In 3d, Ga 2p or Zn 2p shell and out of the cell, while the valence electrons relax, without spin, and the atoms and the other core electrons are held. That cost less the 1s level's depth is set against its mean over eight O, or two atoms of that metal, drawn at random from the perfect cell, and the difference is added to the initial-state shift. A defect's cell is aligned with the perfect one on the levels of the half of the atoms that lie furthest from the defect. The atoms described are any hydroxyl's O, the nearest metal to any H on metal and, where electrons are trapped, the nearby metal or pair of metals whose spheres gain most s electrons in r²SCAN. Beside an H, those must also match the metals that hold the electrons in our DFT code. If that leaves no O or no metal, the most changed one is added, which is that within 4 Å whose 1s level the defect moves most, up or down. In, Ga and Zn count as bonded to O within 2.65, 2.35 and 2.5 Å, and to H within 2.45, 2.2 and 2.25, and H to O within 1.3.", "film's_making": "The film is modelled by 8 cubic, periodic and stoichiometric cells of 180 atoms, with no surface and no hydrogen of their own. A learned potential cooled each from a melt, at 10 K/ps from 1,900 to 700 K, at no pressure. r²SCAN relaxed the cells to zero pressure, though a cube keeps a shear stress of about 1 GPa, and aged them: it put a vacancy (neutral, and +2) or a proton at each O, or a hydride beside each metal atom, relaxed, undid that and relaxed again, and kept any form that was over 0.04 eV lower with no O–O or metal–metal bond. A wider search can still find lower ones. A sputtered or ALD film isn't made so, and its structure may differ.", "known_errors": "An initial-state shift can have the wrong sign beside a defect: in our first 450 or so defects, r²SCAN's hole added 0.4 to 1.0 eV at a hydroxyl, and took 0.3 to 1.0 eV from a metal with trapped electrons, 0.2 ± 0.1 from a hydride's metal and 0.1 ± 0.2 from an O beside a vacancy. Beside a charged defect that was alone, with no free carriers, the shifts would be roughly 0.2 eV higher for each positive charge and lower for each negative one, which can be 100% of them, and that isn't added. The few drawn atoms leave the zero of the shifts with a hole unsure by about 0.04 eV, or 8% of a shift of 0.5 eV. In five defects' cells, a cutoff of 600 eV or four k-points moved r²SCAN's shifts by at most 0.01 eV, or 2% of their mean size. Between gases, such shifts were within about 5% of those of PySCF with all electrons, though each metal had only two or three gases. No larger cell was tried, and no second code has repeated a film.", "lab_check": "Against hydroxyls' measured O 1s shifts in eight crystalline hydroxides and oxyhydroxides, r²SCAN's were 14% (0.16 eV) off on average, mostly too small, which passes our bar of 25%. LAK's and HSE06's were 12% off. In amorphous InGaZnO₄, ZnGa₂O₄ and ZnAl₂O₄, seven separations of O 1s from a metal's line, less the same in that metal's own oxide, were 92% (0.23 eV) off in r²SCAN, which misses that bar, though the sources themselves scatter by 0.1 to 0.3 eV. The shifts of metal–metal bonds in GaSe and InSe had the right sign and were 33% too small, but are too few for a test. No shift at a vacancy or a hydride was checked.", "series": "XPS shifts: added H atoms in amorphous In–Ga oxide (In:Ga = 1:5)", "cell": {"name": "cell 5, site 128", "atoms_with_no_defect": "In12 Ga60 O108", "side_Å": 12.96, "film's_density_g/cm³": 5.5}, "charge": "−1", "hydrogen_is": "a hydroxyl", "atoms_within_4_Å_of_the_defect_or_described_below,_by_their_numbers_in_this_cell,_xyz_in_Å": "H 180: 0.00 0.00 0.00; O 141: -0.46 0.83 0.26; O 143: -0.06 -1.57 -0.40; Ga 15: -1.56 0.10 1.58; Ga 20: -0.66 -0.99 -2.10; In 2: 0.83 2.45 0.69; O 87: -0.23 -0.48 2.76; O 148: 0.85 0.02 -2.72; O 162: -1.62 0.60 -2.44; In 0: 1.91 -2.32 -0.16; O 167: -2.63 -1.31 0.91; O 151: 2.95 -0.56 -0.75; Ga 31: -1.60 -2.72 0.06; O 122: 2.04 1.53 2.11; O 140: -2.09 -2.09 -1.66; O 110: 1.87 -2.21 1.97; O 128: 2.36 2.48 -0.80; O 120: 0.00 3.53 -0.95; O 100: -2.77 1.45 1.92; Ga 44: 2.64 -0.32 -2.54; Ga 64: 0.18 -2.32 2.90; Ga 22: -0.24 1.53 -3.42; O 91: -0.57 3.04 2.15; Ga 71: 1.06 0.99 3.62; O 135: -0.77 -3.46 1.70; Ga 39: 1.25 -4.46 -1.33", "about_this_form": ["A wider search in r²SCAN has since found a lower form at this site and charge.", "Its H is bonded as at charge +1, and metals nearby trap the two further electrons. Except in Ga-rich films with no In, such forms nearly always lie over their site's form at +1 in HSE06, even with the Fermi level at the conduction edge.", "The film doesn't go back once this defect is undone, so its changes include a lasting rearrangement."], "atoms": [{"line": "O 1s of atom 141", "is": "a hydroxyl's O", "neighbours_(and_how_many_O_each_metal_has)": "Ga at 1.86 Å (4 O), In at 2.11 Å (6 O); H at 0.986 Å", "from_the_defect_Å": 0.99, "in_the_perfect_film": "Ga at 1.91 Å (4 O), Ga at 2.00 Å (5 O), In at 2.18 Å (5 O), In at 2.33 Å (6 O)", "moved_from_there_Å": 0.66, "initial-state_shift_in_r²SCAN_eV": 0.1, "of_which_the_change_from_the_perfect_film_eV": -0.47, "shift_with_the_hole_eV": {"r²SCAN": 0.66, "LAK": 0.76, "HSE06": 0.66}}, {"line": "In 3d of atom 0", "is": "a metal with a share of the trapped electrons", "neighbours": "O at 2.12, 2.13, 2.13 and 2.51 Å; nearest metal Ga at 2.53 Å", "from_the_defect_Å": 3.01, "in_the_perfect_film": "O at 2.05, 2.13, 2.18, 2.18 and 2.19 Å; nearest metal Ga at 3.06 Å", "moved_from_there_Å": 1.73, "s_electrons_gained_in_r²SCAN": 0.15, "initial-state_shift_in_r²SCAN_eV": 0.32, "of_which_the_change_from_the_perfect_film_eV": -0.09, "shift_with_the_hole_eV": {"r²SCAN": -0.07, "LAK": -0.08, "HSE06": -0.1}}, {"line": "Ga 2p of atom 39", "is": "a metal with a share of the trapped electrons", "neighbours": "O at 1.85, 1.89 and 1.95 Å; nearest metal In at 2.53 Å", "from_the_defect_Å": 4.82, "in_the_perfect_film": "O at 1.82, 1.84, 1.87 and 1.96 Å; nearest metal Ga at 3.19 Å", "moved_from_there_Å": 0.59, "s_electrons_gained_in_r²SCAN": 0.12, "initial-state_shift_in_r²SCAN_eV": 0.13, "of_which_the_change_from_the_perfect_film_eV": 0.12, "shift_with_the_hole_eV": {"r²SCAN": -0.34, "LAK": -0.39, "HSE06": -0.35}}], "other_atoms_within_4_Å": {"columns": "the atom (and its neighbours), its distance from the defect in Å, its initial-state shift in r²SCAN, and the change in that from the perfect film, in eV", "rows": ["O 143 (InGa2) 1.62 -0.24 -0.14", "Ga 15 (4 O) 2.22 0.19 -0.16", "Ga 20 (5 O) 2.42 -0.03 -0.03", "In 2 (6 O) 2.67 -0.58 -0.63", "O 87 (Ga3) 2.81 0.10 0.03", "O 148 (Ga3) 2.85 0.06 0.10", "O 162 (Ga3) 2.98 -0.20 0.15", "O 167 (Ga3) 3.08 0.42 -0.10", "O 151 (InGa2) 3.10 0.71 0.16", "Ga 31 (5 O, was 4 O) 3.16 0.23 -0.48", "O 122 (In2Ga) 3.31 -0.69 -0.65", "O 140 (Ga3) 3.39 -0.47 -0.48", "O 110 (InGa2) 3.50 0.07 -0.09", "O 128 (InGa2) 3.51 -0.02 0.21", "O 120 (InGa2) 3.66 -0.37 -0.15", "O 100 (Ga4) 3.66 0.06 -0.02", "Ga 44 (4 O) 3.68 0.35 0.22", "Ga 64 (5 O) 3.72 0.32 0.08", "Ga 22 (5 O) 3.75 -0.12 0.12", "O 91 (InGa2) 3.77 -0.60 -0.33", "Ga 71 (5 O) 3.90 0.04 -0.04", "O 135 (Ga4) 3.93 0.35 -0.05"]}, "initial-state_shifts_in_r²SCAN_of_the_cell's_107_O_other_than_a_hydroxyl's": {"mean_change_from_the_perfect_film_of_the_14_within_4_Å_eV": -0.1, "greatest_eV": {"here": 0.92, "at_the_same_sites_in_the_perfect_film": 0.7}, "number_over_+0.8_eV": {"here": 1, "at_the_same_sites_in_the_perfect_film": 0}}, "rough_addition_to_the_shifts_beside_the_defect_if_it_were_alone,_with_no_background_or_free_carriers,_as_a_point_charge_in_the_film's_calculated_static_permittivity_eV": -0.23, "mean_seconds_for_one_hole_on_16_vCPUs,_with_the_last_two_starting_from_r²SCAN's_orbitals": {"the start in PBEsol": 294, "r²SCAN": 401, "LAK": 504, "HSE06": 2592}, "run_times": ["r²SCAN ground state, with core levels and field gradients, in VASP, 2 runs (180 to 181 atoms): 736 to 939 s each on 16 vCPUs (AMD EPYC).", "single points with a core hole in r²SCAN, then LAK, then HSE06, in VASP, 3 runs (181 atoms): 3,389 to 4,297 s each on 16 vCPUs (AMD EPYC, Intel Xeon).", "LAK ground state, with core levels and field gradients, in VASP (181 atoms): 732 s on 16 vCPUs (Intel Xeon).", "HSE06 ground state, with core levels and field gradients, in VASP (181 atoms): 3,103 s on 16 vCPUs (Intel Xeon)."]}